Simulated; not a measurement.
{"formula": "FrMoBr6", "space_group": "C2/c", "property": "effective masses", "method": {"name": "r²SCAN+U+rVV10 without spin–orbit coupling or phonons, as the bare bands' conductivity masses, averaged over each edge's carriers at 300 K", "program": "The DFT code and BoltzTraP2 26.3.1", "known_error": "We have no test on magnets, whose masses depend strongly on the functional and the U."}, "notes": ["A carrier's mass is the harmonic mean over directions.", "The distance to the next band is the least at one k-point, among the states within 0.1 eV of the edge.", "A density-of-states mass is that of one band with both spins which would hold as many carriers.", "Spin–orbit coupling on its heavy atoms can change the masses markedly.", "The moments are held in their order, which a real crystal may have lost at 300 K. Another order, even of nearly the same energy, can halve or double a heavy mass.", "These masses can depend strongly on the U, and with the same U two codes differed by a quarter in one of our tests. Real carriers in such a crystal may hop as small polarons, which are left out.", "Coordinates of k are in the reciprocal axes of the conventional cell.", "The remaining notes are on the crystal's structure and ground state.", "Nearly all the compounds of Fr from which the hull is built are copies of like elements' compounds, so a missing competing phase is likelier than usual.", "r²SCAN+U+rVV10 can choose the wrong magnetic order, or give one to a crystal that really has none."], "caution": "Some of these results are doubtful; see the notes after them.", "values": {"electron_mass_mₑ": 1.9, "electron_masses_by_direction_mₑ": {"along b": 1.1, "at 19° from a": 2.3, "at 19° from the normal to the ab plane": 3.7}, "electron_density_of_states_mass_mₑ": 1.2, "effective_density_of_conduction_states_at_300_K_per_cm3": 3.1e+19, "conduction_bottom_at": "Γ", "distance_to_the_next_conduction_band_of_its_spin_eV": 0.0, "distance_to_the_conduction_bottom_of_the_other_spin_eV": 1.42, "hole_mass_mₑ": 2.6, "hole_masses_by_direction_mₑ": {"along c": 2.2, "along b": 2.4, "normal to the bc plane": 3.6}, "hole_density_of_states_mass_mₑ": 1.7, "effective_density_of_valence_states_at_300_K_per_cm3": 5.4e+19, "valence_top_at": "zone-boundary point k = (1, 0, 0)", "distance_to_the_next_valence_band_of_its_spin_eV": 0.07, "distance_to_the_valence_top_of_the_other_spin_eV": 0.27}, "structure": {"cell": {"a": 12.551, "b": 6.532, "c": 12.903, "beta": 101.35}, "sites": [["Fr", "4e", 0, 0.0987, 0.25], ["Mo", "4c", 0.25, 0.25, 0], ["Br", "8f", 0.0767, 0.3976, 0.8981], ["Br", "8f", 0.1502, 0.0666, 0.5376], ["Br", "8f", 0.2127, 0.4174, 0.1653]], "relaxed_in": "r²SCAN+U+rVV10 (U = 2.7 eV on Mo)", "starting_structure": "a guess, made by putting other elements into another crystal's structure, with its cell estimated from like compounds, by learned potentials and a fit to DFT's volumes"}, "ground_state": {"method": "r²SCAN+U+rVV10", "program": "dft", "energy_above_hull_meV_per_atom": 89, "magnetic_order": "ferromagnetic", "kind_of_order_is_decided_in_this_method": false}, "notes_on_the_results": {"notes": ["The gap of these bands, 0.28 eV, is well under HSE06's, 0.91, so their edges may be other states than the real ones, or have other shapes.", "The remaining notes are on the crystal's structure and ground state.", "The magnetic order is undecided, since the lowest states are too close to rank with confidence.", "The gap depends on the order: in r²SCAN+U+rVV10 and on the same k-points, another state, with opposed spins and no net moment, has a gap that is 0.13 eV wider.", "The gap in r²SCAN+U+rVV10 may be too narrow, but a U on Mo or W can also open a gap in a crystal that is really a metal."]}, "run_times": {"this_property": ["r²SCAN+U+rVV10 single point with band energies, 6 runs (16 atoms, 72 k-points, spin-polarised): from 94 s (bands at 36 k-points) to 4.0 min (bands at 320 k-points) on 16 vCPUs (Intel Xeon), summing to 18 min.", "BoltzTraP2, band interpolation and Boltzmann transport (16 atoms, 18 bands, 557 irreducible k-points): 23 s on 4 vCPUs (AMD EPYC).", "Together these used 4.9 vCPU-hours."]}}